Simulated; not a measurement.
{"formula": "Na3GaCr2O6", "space_group": "C2/m", "property": "band gap", "method": {"name": "HSE06, without phonons or spin–orbit coupling", "program": "dft", "known_error": "In our tests on 44 magnetic insulators of 3d metals, HSE06 missed the measured gap, mostly an edge of absorption, by 0.7 eV on average, and was usually too wide."}, "notes": ["HSE06's band edges were sought on its k-mesh, at points where the ground state's bands lie at or near their edges, and where its own levels pointed to a narrower gap. So a place that symmetry doesn't fix is usually taken from those bands, and is only rough.", "Excitations within a partly filled d shell can absorb light far below this gap.", "Coordinates of k are in the reciprocal axes of the conventional cell.", "The remaining notes are on the crystal's structure and ground state.", "r²SCAN+U can choose the wrong magnetic order, or give one to a crystal that really has none."], "structure": {"cell": {"a": 5.161, "b": 8.939, "c": 5.573, "beta": 107.98}, "sites": [["Na", "2a", 0, 0, 0], ["Na", "4g", 0, 0.3331, 0], ["Ga", "2d", 0, 0.5, 0.5], ["Cr", "4h", 0, 0.1667, 0.5], ["O", "4i", 0.234, 0, 0.6987], ["O", "8j", 0.2323, 0.3339, 0.6987]], "relaxed_in": "r²SCAN+U (U = 1 eV on Cr)", "starting_structure": "a calculated one from the Alexandria database"}, "values": {"band_gap_eV": 5.27, "gap_type": "indirect", "valence_top_at": "near k = (0.53, 0, −0.63)", "conduction_bottom_at": "near k = (0.46, 0, −0.4)", "least_direct_gap_eV": 5.31, "least_direct_gap_at": "near k = (0.5, 0, −0.5)", "sizes_of_the_largest_moments_within_atomic_spheres_μB": {"Cr": 2.49}}, "ground_state": {"method": "r²SCAN+U", "program": "dft", "energy_above_hull_meV_per_atom": 7, "band_gap_eV": 3.78, "magnetic_order": "antiferromagnetic"}, "notes_on_the_results": {"notes": ["At their nearest, the two edges' k-points lie 0.26 Å⁻¹ apart."]}, "run_times": {"this_property": ["HSE06 single point with band energies (12 atoms, 45 k-points, bands at 10 k-points, spin-polarised): 76 s on 16 vCPUs (Intel Xeon)."]}}